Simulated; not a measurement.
{"formula": "Cs3CeF7", "space_group": "Cm", "property": "refractive index and optical absorption", "method": {"name": "r²SCAN by independent particles, moved to HSE06's gap, without excitons, local fields, phonons or spin–orbit coupling", "program": "dft", "known_error": "In our tests on 54 crystals with direct gaps over 1.2 eV, it missed the refractive index measured below the gap by 3% on average, while Abbe numbers were about a quarter too high, and absorption near the edge was often only half the measured."}, "notes": ["r²SCAN misplaces the f levels of Ce, so the transitions from or to them are unreliable.", "The onsets share the error of HSE06's gap. In our three tests on gaps that end in an empty f level, HSE06 without spin–orbit coupling lay 0 to 1.1 eV above the measured optical gap.", "Coordinates of k are in the reciprocal axes of the conventional cell.", "The remaining notes are on the crystal's structure and ground state.", "The gap of a halide in r²SCAN is typically 25 to 35% too narrow, by our tests."], "caution": "Some of these results are doubtful; see the notes after them.", "values": {"refractive_index_at_long_wavelengths": 1.5, "electronic_permittivity": 2.24, "refractive_index_at_589_nm": 1.51, "birefringence_at_long_wavelengths": 0.006, "birefringence_at_589_nm": 0.006, "abbe_number": 45, "onset_of_direct_absorption_at_1_per_μm_eV": 5.14, "onset_above_band_gap_eV": 0.0, "onset_of_direct_absorption_at_10_per_μm_eV": 5.26, "direct_absorption_at_589_nm_per_μm": 0, "efficiency_of_an_ideal_solar_cell_0.5_μm_thick_by_direct_absorption_percent": 0.0}, "structure": {"cell": {"a": 9.402, "b": 8.981, "c": 7.652, "beta": 124.15}, "sites": [["Cs", "2a", 0, 0, 0], ["Cs", "4b", 0.0014, 0.2617, 0.5033], ["Ce", "2a", 0.4557, 0, 0.9708], ["F", "2a", 0.1654, 0, 0.7668], ["F", "2a", 0.3701, 0, 0.19], ["F", "2a", 0.6251, 0, 0.8534], ["F", "4b", 0.1266, 0.3298, 0.2068], ["F", "4b", 0.3753, 0.2074, 0.7766]], "relaxed_in": "r²SCAN", "starting_structure": "a guess, made by putting other elements into another crystal's structure, and relaxing or resizing it with learned potentials"}, "ground_state": {"method": "r²SCAN", "program": "dft", "energy_above_hull_meV_per_atom": 0, "magnetic_order": "none"}, "notes_on_the_results": {"notes": ["Every transition is moved up by 1.80 eV, which makes the least direct gap 5.14 eV, as in HSE06. That is also its band gap.", "The transition across r²SCAN's least direct gap, at a point near k = (0.27, 0.4, −0.22), is forbidden or nearly so: its Kane energy 2|p|²/m is under 0.01 eV. No transition at that point up to 3.0 eV higher has a mean Kane energy of 1 eV.", "The polarisations' onsets lie close together: their spread, from where one reaches 1 per μm to where all do, is 0.03 eV.", "Up to 12 eV, the mean ε₂, smoothed by 0.1 eV, has peaks of 1.7 at 5.6 eV, 0.97 at 6.7 eV and 0.94 at 7.4 eV.", "Spin–orbit coupling, which is left out, narrows the least direct gap by 0.17 eV, and may move the onsets by as much."]}, "run_times": {"this_property": ["HSE06 single point with band energies (11 atoms, 3×3×3 k-mesh, bands at 7 k-points): 84 s on 16 vCPUs (AMD EPYC).", "r²SCAN single point with independent-particle optics (11 atoms, 75 k-points, 106 bands, k·p interpolation between the k-points): 68 s on 4 vCPUs (Intel Xeon).", "r²SCAN single point with independent-particle optics (11 atoms, 75 k-points, 1 k-point for the optics, 35 empty bands): 24 s on 4 vCPUs (AMD EPYC).", "Together these used 29 vCPU-minutes."]}}